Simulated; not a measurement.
{"formula": "CuScZrS4", "space_group": "Imma", "property": "refractive index and optical absorption", "method": {"name": "r²SCAN by independent particles, moved to HSE06's gap, without excitons, local fields, phonons or spin–orbit coupling", "program": "dft"}, "notes": ["Optical spectrum by independent particles, in the DFT code with r²SCAN, without excitons, local fields, phonons or spin–orbit coupling. Every transition is moved up by 0.67 eV, which makes the least direct gap 0.75 eV, as in HSE06. That is also its band gap.", "The remaining notes are on the crystal's structure and ground state.", "r²SCAN puts Cu's and Ag's filled d levels too high, so such a compound's gap is typically 0.6 to 1.1 eV too narrow, and can close."], "caution": "Some of these results are doubtful; see the notes after them.", "values": {"refractive_index_at_589_nm": null, "onset_of_direct_absorption_at_1_per_μm_eV": null}, "structure": {"cell": {"a": 7.382, "b": 7.361, "c": 10.425}, "sites": [["Cu", "4e", 0, 0.25, 0.6205], ["Sc", "4a", 0, 0, 0], ["Zr", "4c", 0.25, 0.25, 0.25], ["S", "8h", 0, 0.0054, 0.2487], ["S", "8i", 0.2434, 0.25, 0.0048]], "relaxed_in": "r²SCAN", "starting_structure": "a calculated one from the Alexandria database"}, "ground_state": {"method": "r²SCAN", "program": "dft", "energy_above_hull_meV_per_atom": 0, "magnetic_order": "none"}, "notes_on_the_results": {"notes": ["The unshifted direct gap is under 0.15 eV. The dipoles grow as one over that gap, and a shift doesn't shrink them, so the absorption near the edge can be far too high. So none of the figures in these notes is given as a value.", "The transition across r²SCAN's least direct gap, at Γ, is weak: its Kane energy 2|p|²/m is 0.44 eV, as a mean over polarisations (0.28 along a, 0.00 along b and 1.0 along c). That is summed over the 2 transitions within about 0.03 eV of the lowest. The first one at that point whose mean Kane energy is 1 eV or more lies 1.60 eV higher.", "Averaged over polarisations, absorption reaches 1 per μm (10⁴ cm⁻¹) at 0.78 eV, which is 0.02 eV above the band gap of 0.75 eV, and 10 per μm at 2.34 eV. At 589 nm (2.10 eV) it is 8.9 per μm.", "The polarisations' onsets lie close together: their spread, from where one reaches 1 per μm to where all do, is 0.03 eV.", "Up to 8 eV, the mean ε₂ has peaks of 2.5 at 1.0 eV, 13 at 3.1 eV, 7.2 at 5.9 eV and 7.9 at 6.9 eV.", "With the ions held, the mean permittivity is 9.90 in the static limit, for a long-wave index of 3.15 and a birefringence of 0.167. At 589 nm the mean refractive index is 3.42 (3.46 along a, 3.29 along b and 3.51 along c), with a birefringence of 0.223. That photon's energy lies above the direct gap, so the index there is the real part of a complex one, and can change fast with the wavelength. The mean index rises by 0.6721 from 656 to 486 nm, for an Abbe number of 3.6, which doesn't count, since the crystal absorbs at or near those wavelengths.", "Sunlight (AM1.5G) offers 57.4 mA/cm² above the band gap of 0.75 eV, of which a film 500 nm thick on a mirror, with no reflection at its front, absorbs 55.6. With only the radiative loss of a perfect absorber with that gap, the film's efficiency would be 24.3%.", "The shift exceeds the gap that it corrects, so the strength of the absorption near the edge is uncertain."], "on_the_method": {"known_error": "Our tests don't cover a spectrum that fails its checks."}}, "run_times": {"this_property": ["HSE06 single point, 2 runs (14 atoms, 4×4×4 k-mesh): 77 to 82 s each on 16 vCPUs.", "HSE06 single point with band energies (14 atoms, 4×4×4 k-mesh, bands at 4 k-points): 3.5 min on 16 vCPUs (Intel Xeon).", "r²SCAN single point with independent-particle optics, 2 runs (14 atoms, 6×6×6 k-mesh): 53 s (1 k-point for the optics, 38 empty bands) and 29 min (75 empty bands) on 4 vCPUs (Intel Xeon).", "Together these used 3.6 vCPU-hours."]}}